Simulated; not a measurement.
{"formula": "BaAu2Se2", "space_group": "I4_1/amd", "property": "Seebeck coefficient against doping and temperature", "of": {"carriers": "electrons"}, "method": {"name": "Boltzmann equation at a constant relaxation time, on HSE06's bands with spin–orbit coupling, as our own script fitted them to its levels and r²SCAN's", "program": "The DFT code and BoltzTraP2 26.3.1", "known_error": "In our only tests with gaps over 1 eV in r²SCAN, on three oxides and TiCoSb, whose gaps reach 2.2 eV, it fell short of all 14 measured coefficients, typically by a third."}, "notes": ["BoltzTraP2 interpolated the bands from 131 k-points that symmetry leaves distinct, and misses further points near the edges by about 1 meV.", "Each mass is that of one parabolic band with as many electrons and the same conductivity or Seebeck coefficient.", "The values without an axis are for grains of all orientations side by side.", "While one sign of carrier conducts, the coefficient depends on how the relaxation time changes with energy, and not on its length. The second set of values has scattering in proportion to the density of states, which in doped crystals missed measurements by more, nearly always falling short, and sometimes had the wrong sign.", "The highest power factor is sought among the dopings of 10¹⁷ to 10²¹ per cm³ that give the coefficient the carriers' own sign, and leave the Fermi level within 0.5 eV of the gap.", "Doping only moves the Fermi level in the static crystal's bands, which is crude at 10²¹ per cm³. Phonon drag and polarons are left out, and whether the crystal can be so doped or so heated isn't calculated.", "The remaining notes are on the crystal's structure and ground state.", "The gap in r²SCAN+rVV10 is typically 20 to 30% too narrow, by our tests."], "values": {"net_doping_per_cm3": [1e+18, 1e+19, 1e+20, 1e+21], "seebeck_coefficient_microvolt_per_K": {"300 K": [-452, -257, -93, -25], "600 K": [-540, -343, -159, -49], "900 K": [-593, -395, -206, -71]}, "seebeck_coefficient_with_scattering_by_density_of_states_microvolt_per_K": {"300 K": [-408, -216, -65, -7], "600 K": [-493, -297, -120, -14], "900 K": [-543, -346, -158, -25]}, "seebeck_coefficient_by_axis_microvolt_per_K": {"a": {"300 K": [-453, -258, -95, -28], "600 K": [-542, -346, -162, -56], "900 K": [-598, -400, -211, -83]}, "c": {"300 K": [-451, -256, -91, -21], "600 K": [-537, -340, -156, -39], "900 K": [-588, -390, -200, -56]}}, "conductivity_over_relaxation_time_1e18_per_ohm_m_s": {"300 K": [0.069, 0.69, 6.8, 60], "600 K": [0.068, 0.68, 6.7, 59], "900 K": [0.067, 0.67, 6.6, 58]}, "conductivity_over_relaxation_time_by_axis_1e18_per_ohm_m_s": {"a": {"300 K": [0.051, 0.51, 5.1, 49], "600 K": [0.051, 0.51, 5.1, 49], "900 K": [0.051, 0.51, 5.1, 49]}, "c": {"300 K": [0.1, 1.0, 10, 82], "600 K": [0.1, 1.0, 10, 79], "900 K": [0.098, 0.98, 9.6, 76]}}, "fermi_level_above_the_conduction_band_bottom_eV": {"300 K": [-0.07, -0.01, 0.1, 0.47], "600 K": [-0.2, -0.07, 0.08, 0.46], "900 K": [-0.34, -0.16, 0.05, 0.45]}, "conductivity_mass_in_electron_masses": {"300 K": [0.41, 0.41, 0.41, 0.47], "600 K": [0.41, 0.41, 0.42, 0.47], "900 K": [0.42, 0.42, 0.43, 0.48]}, "seebeck_mass_in_electron_masses": {"300 K": [0.72, 0.72, 0.71, 0.83], "600 K": [0.71, 0.71, 0.71, 0.82], "900 K": [0.72, 0.72, 0.72, 0.82]}, "highest_power_factor_over_relaxation_time_1e10_W_per_m_K2_s": {"300 K": 6.2, "600 K": 17, "900 K": 32}, "doping_at_that_power_factor_per_cm3": {"300 K": 5e+19, "600 K": 1e+20, "900 K": 3e+20}, "seebeck_coefficient_at_that_power_factor_microvolt_per_K": {"300 K": -130, "600 K": -135, "900 K": -126}, "gap_of_these_bands_eV": 2.14}, "structure": {"origin_choice": 2, "cell": {"a": 6.562, "c": 13.436}, "sites": [["Ba", "4a", 0, 0.75, 0.125], ["Au", "8d", 0, 0, 0.5], ["Se", "8e", 0, 0.25, 0.1169]], "relaxed_in": "r²SCAN+rVV10", "starting_structure": "a calculated one, made by putting other elements into a structure from the Materials Project or the Crystallography Open Database and relaxing it with the learned potential PET-OMat"}, "ground_state": {"method": "r²SCAN+rVV10", "program": "dft", "energy_above_hull_meV_per_atom": 22, "magnetic_order": "none"}, "notes_on_the_results": {"notes": ["The bands are r²SCAN's, corrected by a fit to HSE06's own levels at 35 k-points. Near the edges the fit misses a point that is left out of it by about 2 meV, on average.", "The bands have a gap of 2.14 eV, against a gap of 1.59 eV in r²SCAN with spin–orbit coupling.", "Within 0.3 eV of their bottom, the conduction bands have minima at the zone-boundary point k = (0, 0, 1) (one valley, shared by 2 bands). Here k is in the reciprocal axes of the conventional cell. Valleys with a barrier of under 15 meV between them count as one."]}, "run_times": {"this_property": ["r²SCAN single point, 2 runs (10 atoms): 8 s (32 k-points) and 13 s (147 k-points) on 4 vCPUs (AMD EPYC).", "r²SCAN single point with band energies, 2 runs (10 atoms, 32 k-points): 6 s (bands at 3 k-points) and 15 s (bands at 40 k-points) on 4 vCPUs (AMD EPYC).", "r²SCAN+SOC single point with band energies, 3 runs (10 atoms, 32 k-points): from 25 s (bands at 20 k-points) to 47 s (bands at 71 k-points) on 16 vCPUs (Intel Xeon), summing to 1.8 min.", "r²SCAN+SOC single point with band energies (10 atoms, 32 k-points, bands at 5 k-points): 49 s on 4 vCPUs (Intel Xeon).", "Gaussian-process model of a hybrid's correction to the bands, 3 runs: 1 s each on 4 vCPUs (Intel Xeon), summing to 3 s.", "HSE06+SOC single point with band energies, 3 runs (10 atoms, 16 k-points, light settings): from 69 s (bands at 9 k-points) to 1.9 min (bands at 12 k-points) on 32 vCPUs (Intel Xeon), summing to 4.4 min.", "BoltzTraP2, band interpolation and Boltzmann transport (10 atoms, 9 bands, 131 irreducible k-points): 3 s on 4 vCPUs (Intel Xeon).", "BoltzTraP2, band interpolation and search for valleys (10 atoms, 9 bands, 131 irreducible k-points): 2 s on 4 vCPUs (Intel Xeon).", "Together these used 2.9 vCPU-hours."]}}